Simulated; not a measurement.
{"formula": "Li2CuCoF6", "space_group": "P2_1/c", "property": "electric field gradients and quadrupole couplings", "method": {"name": "r²SCAN+U (U = 2.3 eV on Co)", "program": "dft", "known_error": "In our tests on 74 crystals, none a known magnet or with a U, 83 quadrupole couplings lay typically 10% from the measured ones, but small ones can be far off, and in four salts with nearly degenerate d orbitals Fe's Mössbauer splittings were mostly 1.6 to 3 times too large."}, "notes": ["The gradients are for atoms at rest. Vzz is the tensor's principal value of largest size. A coupling is the size of eQVzz/h, for the isotope's tabulated quadrupole moment Q (Stone, IAEA, INDC(NDS)-0833, 2021). A site's number counts its element's sites in the structure's order.", "The gradients are those of the magnetic state, whose order, uneven filling of the orbitals or slight distortion can give a site a gradient or an asymmetry that the structure's symmetry forbids. Where it makes a site's atoms differ, the largest is given. An NQR line leaves out the hyperfine field of that order, which would split it.", "The remaining notes are on the crystal's structure and ground state.", "r²SCAN+U can choose the wrong magnetic order, or give one to a crystal that really has none."], "caution": "The crystal's structure or ground state is in some doubt; see the notes after the results.", "values": {"sites": {"Li": {"Vzz_1e21_V_per_m2": -0.11, "asymmetry": 0.73, "isotope": "7Li", "quadrupole_coupling_size_MHz": 0.106, "highest_NQR_line_MHz": 0.058}, "Cu": {"Vzz_1e21_V_per_m2": -19.9, "asymmetry": 0.17, "Vzz_axis": "at 89° to its shortest bond (to F)", "isotope": "63Cu", "quadrupole_coupling_size_MHz": 106, "highest_NQR_line_MHz": 53.1}, "Co": {"Vzz_1e21_V_per_m2": 9.71, "asymmetry": 0.39, "isotope": "59Co", "quadrupole_coupling_size_MHz": 98.6, "highest_NQR_line_MHz": 20.8}, "F1": {"Vzz_1e21_V_per_m2": 10.0, "asymmetry": 0.6}, "F2": {"Vzz_1e21_V_per_m2": 8.83, "asymmetry": 0.49}, "F3": {"Vzz_1e21_V_per_m2": 4.98, "asymmetry": 0.27}}}, "structure": {"cell": {"a": 5.033, "b": 5.16, "c": 9.241, "beta": 121.42}, "sites": [["Li", "4e", 0.2512, 0.0298, 0.7393], ["Cu", "2a", 0, 0, 0], ["Co", "2d", 0.5, 0, 0.5], ["F", "4e", 0.0946, 0.1806, 0.4378], ["F", "4e", 0.2325, 0.6685, 0.412], ["F", "4e", 0.4162, 0.1164, 0.2714]], "relaxed_in": "r²SCAN+U (U = 2.3 eV on Co)", "starting_structure": "a calculated one from the Alexandria database"}, "ground_state": {"method": "r²SCAN+U", "program": "dft", "energy_above_hull_meV_per_atom": 33, "magnetic_order": "antiferromagnetic", "kind_of_order_is_decided_in_this_method": false}, "notes_on_the_results": {"notes": ["By Löwdin's projections, Cu's d orbitals hold 9.20 electrons, and dxy + dx²−y² − (dxz + dyz)/2 − dz² is −0.72, with z along the axis of Vzz. These counts move charge from anions to cations, so they compare only between sites with like neighbours, and to about 0.03 electron. A positive imbalance makes Vzz more positive, but uneven p orbitals, which aren't counted, often outweigh it.", "The remaining notes are on the crystal's structure and ground state.", "The magnetic order is undecided, since the lowest states are too close to rank with confidence.", "The electrons with a U may settle in several states, and this is the lowest that a search found in this cell.", "The crystal has moments on Cu, which has no U, and in our tests on such compounds the gap in r²SCAN+U was typically a third of HSE06's."]}, "run_times": {"this_property": ["r²SCAN+U single point with electric field gradients (20 atoms, 200 k-points, spin-polarised): 68 s on 16 vCPUs (Intel Xeon).", "r²SCAN+U single point (20 atoms, 200 k-points, spin-polarised): 59 s on 16 vCPUs (Intel Xeon).", "Together these used 34 vCPU-minutes."]}}